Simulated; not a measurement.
{"formula": "Na6Be8O11", "space_group": "P-1", "property": "large polarons", "method": {"name": "r²SCAN, by Fröhlich's model and Feynman's solution of it, from the band masses, the Born charges and the vibrations at Γ", "program": "dft", "known_error": "In our tests on six simple semiconductors and halides, the electrons' coupling lay within 20% of the value that follows from measurements in five (listed by Devreese, arXiv:cond-mat/0004497) and was half of it in CuCl (whose measured phonon we took from memory), and holes, edges of d or f bands and compounds of Pb, Bi or Po weren't tested."}, "notes": ["Masses are in electron masses, at the polar phonons' energy from each band edge, and α is the Fröhlich coupling. The model leaves out short-range forces, which can trap a carrier whatever its α.", "Here k is in the reciprocal vectors of the cell that is given.", "The remaining notes are on the crystal's structure and ground state.", "The gap in r²SCAN is typically 20 to 30% too narrow, by our tests."], "values": {"electron_frohlich_coupling": 4.02, "electron_polaron_binding_meV": 218, "electron_polaron_mass_m_e": 1.5, "hole_frohlich_coupling": 10.6, "hole_polaron_binding_meV": null, "hole_polaron_mass_m_e": null, "mean_longitudinal_polar_phonon_meV": 51}, "structure": {"cell": {"a": 5.204, "b": 6.379, "c": 8.228, "alpha": 103.01, "beta": 94.43, "gamma": 103.22}, "sites": [["Na", "2i", 0.0337, 0.2584, 0.5812], ["Na", "2i", 0.1949, 0.7701, 0.7822], ["Na", "2i", 0.2208, 0.3866, 1.0003], ["Be", "2i", 0.1658, 0.9751, 0.1524], ["Be", "2i", 0.4447, 0.429, 0.3638], ["Be", "2i", 0.4642, 0.735, 0.2549], ["Be", "2i", 0.4763, 0.1364, 0.4493], ["O", "1a", 0, 0, 0], ["O", "2i", 0.2136, 0.7462, 0.149], ["O", "2i", 0.2589, 0.1723, 0.3115], ["O", "2i", 0.3311, 0.6124, 0.4914], ["O", "2i", 0.3633, 0.0501, 0.613], ["O", "2i", 0.4273, 0.4762, 0.7814]], "relaxed_in": "r²SCAN", "starting_structure": "a measured one from the Crystallography Open Database"}, "ground_state": {"method": "r²SCAN", "program": "dft", "energy_above_hull_meV_per_atom": 4, "magnetic_order": "none"}, "notes_on_the_results": {"notes": ["ε∞ is 2.49 and ε₀ is 9.66, and 1/ε∞ − 1/ε₀, as a mean over directions, is 0.293. The longitudinal polar modes that screen most lie between 14 and 140 meV. One mean stands for them only roughly.", "Electrons, at Γ: the conductivity mass is 0.58, and α uses ⟨√m⟩² = 0.58. Summed over the polar modes, α is 4.02, and with a mean phonon of 51 meV the length √(ħ/2mω) is 11.3 Å. The polaron is bound by 218 meV, and its mass is 1.5.", "Holes, at a point near k = (0.36, 0.26, −0.04): the conductivity mass is 4.0, and α uses ⟨√m⟩² = 4.1. Summed over the polar modes, α is 10.56, and with a mean phonon of 51 meV the length √(ħ/2mω) is 4.3 Å. The polaron is bound by 752 meV, and its mass is 950. With the band's anisotropy, the coupling adds to the polaron's mass, to first order, as α = 14.28 would in a round band. By direction and band, the masses run from about 1.3 to 18 or more, so one mass stands for them only roughly. The polaron's binding and mass count as no value, since so strongly coupled a carrier may well trap itself and hop, which a large polaron's model doesn't describe. At Γ the valence bands are within 0.04 eV of this edge, which a parabola with that conductivity mass wouldn't be, so the holes' values are rough.", "Each band within 0.12 eV of an edge is calculated out to 0.4 Å⁻¹ from it, and interpolated smoothly between the calculated directions. The conductivity mass is from the carriers' mean squared speed in those bands, by Boltzmann's weights. Their kT is set to two fifths of the phonons' energy, so that a parabolic band's current would be carried at that energy.", "For the coupling and the range of masses, a band is taken as a parabola in each direction, which understates α and the polaron's mass where it flattens further out. Where it doesn't reach the phonons' energy, the parabola is fitted where it comes nearest to that, and is rough. In the coupling, a split-off band counts by its Boltzmann factor at 300 K, or is left out if it's over 0.04 eV away and flat in some direction. A polaron's mass is the conductivity mass times the factor that Feynman's whole solution gives for the ellipsoid that best fits its band."]}, "run_times": {"this_property": ["r²SCAN DFPT Γ-point phonons, permittivity and Born charges with their ground state (25 atoms, 48 k-points, further k-points of its own for the field's response): 57 s on 16 vCPUs (AMD EPYC).", "r²SCAN single point with band energies, 5 runs (25 atoms, 48 k-points): from 5 s (bands at 1 k-point) to 18 s (bands at 393 k-points) on 16 vCPUs (AMD EPYC), summing to 46 s.", "Together these used 27 vCPU-minutes."]}}